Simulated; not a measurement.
{"material": "amorphous B₄₂Al₃₉Ba₁₉ oxide", "nominal_atomic_percent": {"Al": 16.22, "B": 17.46, "Ba": 7.9, "O": 58.42}, "how_its_cells_were_made": "The learned potential PET-MAD-S 1.6 cooled 6 melts of about 101 atoms (starting temperature 3200 to 4100 K) at 89 to 110 K/ps, with its pressure corrected to DFT's, to 45% of their starting temperature, and then to 300 K in a few ps. VASP, in r²SCAN+rVV10 without spin, then relaxed each glass's atoms and volume at 0 K. Springs kept the hot anions from pairing. So fast a quench leaves more disorder than a real glass has, and the composition may really crystallise or unmix.", "caution": "Some of these results are doubtful; see the notes after them.", "cells": 6, "density": {"method": "The volume that VASP's r²SCAN+rVV10 gave after the learned potential's quench.", "known_error": "It was 4% from the measured density (root mean square) in 45 oxide glasses and dense films.", "g_per_cm3": 3.2}, "thermal_conductivity": {"method": "Calculated by the harmonic theory of Allen and Feldman, in r²SCAN+rVV10 without spin, by our plane-wave PAW DFT code. That relaxed each cell's atoms again at its volume, to 0.003 eV/Å, and found its force constants by perturbation theory, at 500 eV and Γ. They were interpolated to 4×4×4 wavevectors, with the long-ranged forces of the Born charges. A mode's diffusivity sums its couplings to the others by the heat flux, and we gave that sum's delta function a Gaussian's standard deviation of 1.5 meV, which is four spacings of the lower half of the modes. The modes have Bose–Einstein statistics, and the structure is frozen at every temperature. Anharmonicity, the long free paths of sound waves, any electrons' heat and a film's interfaces are left out.", "known_error": "It usually reads low, and it failed its check on films. For about 55 bulk oxide glasses at room temperature, it gave a median 0.8 of the measured value, and 0.65 to 1.1 for eight in ten. About a quarter of those were measured as diffusivities, which we multiplied by our own heat capacities. For 19 oxide and nitride films the median was 0.8 too, but that range was 0.5 to 1.6, and it predicted the changes between one laboratory's films no better than assuming none. In–Zn and In–Ga–Zn oxides read 0.45 to 0.75, and no oxide of Hf or Zr could be checked. Other temperatures are nearly unchecked, and the cold values can be much lower still, as Si₃N₄'s was at 100 K.", "numerical_tests": "In tests on three to fourteen oxide cells each, other k-points, a higher cutoff or HSE06 moved the value at 300 K by under 2%. Twice the atoms moved Al₂O₃'s by 2%, and SiO₂'s by −1 ± 8%. VASP's force constants, with our own sum, agreed within 3% in two cells.", "cautions": ["Some of these results are doubtful; see the notes after them."], "at_300_k_w_per_m_k": 0.56, "its_standard_error_over_the_cells": 0.02, "by_cell_at_300_k_w_per_m_k": {"1": 0.582, "2": 0.615, "3": 0.496, "4": 0.545, "5": 0.558, "6": 0.564}, "thermal_diffusivity_at_300_k_mm2_per_s": 0.3, "by_temperature_w_per_m_k": {"100 K": 0.308, "150 K": 0.405, "200 K": 0.473, "250 K": 0.523, "300 K": 0.56, "400 K": 0.611, "500 K": 0.643, "600 K": 0.664}, "notes_on_the_results": {"cautions": ["In cells 1, 2, 3 and 6, some interpolated modes away from Γ are imaginary, and are left out.", "Cell 6: It had an imaginary mode of 9.2 cm⁻¹ at Γ, and was pushed along that and relaxed again."]}}, "minimum_thermal_conductivity": {"method": "Cahill and Pohl's formula, for comparison, with the speeds of sound from Voigt's averages of VASP's r²SCAN+rVV10 elastic constants. For those a learned potential proposed how the ions follow a strain.", "known_error": "For about 75 oxides and nitrides, the value at 300 K was a median 1.0 times the measured one, and 0.7 to 1.6 for eight in ten. Such cells' Young's moduli average about a fifth under the measured ones, so the speeds are probably a tenth low.", "longitudinal_and_transverse_speeds_km_per_s": [4.65, 2.52], "at_300_k_w_per_m_k": 0.86, "at_high_temperature_w_per_m_k": 0.94}, "thermodynamics": {"method": "Our harmonic sums over the same r²SCAN+rVV10 modes of our DFT code, at constant volume.", "known_error": "They weren't checked against measurements. They leave out anharmonicity, expansion, the glass transition and the configurational entropy.", "heat_capacity_j_per_g_k": {"100 K": 0.246, "150 K": 0.353, "200 K": 0.442, "250 K": 0.518, "300 K": 0.582, "400 K": 0.678, "500 K": 0.745, "600 K": 0.79}, "vibrational_entropy_at_300_k_j_per_k_and_mole_of_atoms": 16.8, "zero_point_energy_mev_per_atom": 100.0}, "vibrations": {"method": "Our sums over the same harmonic r²SCAN+rVV10 modes and Allen–Feldman diffusivities of our DFT code, with the cells pooled. A participation ratio is 1 where all atoms share a mode's energy equally.", "known_error": "They weren't checked against measurements. In four cells of various glasses, VASP's wavenumbers agreed within about 5 cm⁻¹ (root mean square). So small a cell describes the lowest band poorly, and overstates a localised mode's participation ratio.", "columns": ["per cent of the modes", "their mean diffusivity in mm²/s", "per cent of the conductivity at 300 K", "their mean participation ratio at Γ", "per cent of the infrared intensity at Γ, by the Born charges of every cell"], "by_wavenumber_per_cm": {"0 to 100": [10.1, 0.486, 26.1, 0.16, 1.0], "100 to 200": [14.3, 0.36, 26.5, 0.37, 2.4], "200 to 300": [12.0, 0.317, 18.2, 0.38, 2.6], "300 to 400": [9.1, 0.288, 11.3, 0.35, 3.8], "400 to 500": [7.2, 0.222, 6.0, 0.31, 4.3], "500 to 600": [7.3, 0.178, 4.1, 0.29, 5.0], "600 to 700": [8.7, 0.176, 3.9, 0.29, 8.5], "700 to 800": [9.3, 0.125, 2.4, 0.21, 10.1], "800 to 900": [4.3, 0.095, 0.7, 0.11, 6.4], "900 to 1000": [3.6, 0.05, 0.2, 0.08, 4.9], "1000 to 1100": [2.7, 0.024, 0.1, 0.08, 2.7], "1100 to 1200": [1.7, 0.115, 0.1, 0.06, 8.7], "1200 to 1300": [2.9, 0.119, 0.2, 0.06, 11.8], "1300 to 1400": [3.1, 0.121, 0.1, 0.06, 12.2], "1400 to 1500": [2.9, 0.178, 0.1, 0.07, 12.3], "1500 to 1600": [0.7, 0.113, 0.0, 0.04, 2.8], "1900 to 2000": [0.1, 0.009, 0.0, 0.02, 0.3], "2000 to 2100": [0.1, 0.015, 0.0, 0.02, 0.3]}}, "dielectric_response": {"method": "Perturbation theory in r²SCAN+rVV10 by our DFT code, on a shifted 2×2×2 mesh, with the ions' part from the harmonic modes at Γ. One soft mode can dominate that part in a cell, so these are medians over every cell.", "known_error": "These weren't themselves checked against measurements. In 356 oxide cells both constants were a median 2% above those of a method in VASP, whose static constant erred by about 25% against measured oxides. That one was 1.6 to 1.8 times too high for five of nine films with much La or Zr, and only 0.4 to 0.6 of the four highest measured constants, those of Nb₂O₅, SrTa₂O₆, LaLuO₃ and a bismuth borate.", "electronic_dielectric_constant": 2.55, "static_dielectric_constant": 7.77, "mean_born_charges_e": {"Al": 2.64, "B": 2.07, "Ba": 2.61, "O": -1.7}}, "notes_on_the_results": {"caution": ["In these cells, as last relaxed in r²SCAN+rVV10 by our DFT code, boron has only two neighbours within 2 Å at 2 of 106 sites. The learned potential's fast quench often leaves such atoms, which a real glass needn't have. In r²SCAN+rVV10, cells with them typically have a harmonic mode at 1,800 to 2,100 cm⁻¹, which cells without them lack."]}, "run_times": ["r²SCAN+rVV10 relaxation, perturbation theory with a field and Allen–Feldman sums in our DFT code, 6 runs (101 atoms): 370 to 714 s each on 16 vCPUs (AMD EPYC)."]}